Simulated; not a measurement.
{"formula": "YNi2Tl", "space_group": "Pmma", "property": "optical response and colour of a metal", "method": {"name": "r²SCAN", "program": "dft", "known_error": "In our tests on 21 metals, its reflectance near 633 nm missed the measured one by 4 percentage points in the median, but by 19 to 28 in copper, TiN and AuAl₂, and in an earlier test by 38 in VN."}, "notes": ["The spectrum is that of independent particles, without local fields or spin–orbit coupling. The free electrons' damping isn't calculated, but taken as 0.1 eV. The transitions between bands are smeared by 0.1 eV, and their lifetimes, which would smooth peaks and dips, are left out.", "A reflectance is a flat surface's at normal incidence, and the colour is that of its mirror reflection in daylight. They and ε are means over polarisations. The film is free-standing and has that mean ε, and the sunlight is AM1.5G. The sphere is far smaller than the wavelength, and a value for a range is a mean over photon energy.", "The lowest plasmon is taken as the first energy at which ε₁ rises through zero with an ε₂ under 2, or under 5 if that zero is sharp. The strongest peak of energy loss can lie far higher. Over 8 eV ε₁ often grazes zero, so the plasmon can be many eV wide, and another zero could have counted. Its energy hasn't been tested against measurement."], "structure": {"cell": {"a": 5.089, "b": 3.969, "c": 7.108}, "sites": [["Y", "2e", 0.25, 0, 0.2665], ["Ni", "2b", 0, 0.5, 0], ["Ni", "2e", 0.25, 0, 0.8953], ["Tl", "2f", 0.25, 0.5, 0.6466]], "relaxed_in": "r²SCAN", "starting_structure": "a calculated one, made by putting other elements into a structure from the Materials Project or the Crystallography Open Database and relaxing it with the learned potential PET-OMat"}, "values": {"unscreened_plasma_energy_of_free_electrons_eV": 4.04, "least_unscreened_plasma_energy_over_polarisations_eV": 3.78, "polarisation_of_plasmon_and_onset": "none, as they are those of the mean ε", "lowest_plasmon_eV": 11.66, "interband_onset_eV": null, "reflectance_percent": {"450 nm": 53, "550 nm": 54, "633 nm": 58, "650 nm": 59}, "permittivity_at_633_nm": {"ε1": -5.0, "ε2": 18}, "interband_ε2": {"0.5 eV": 80, "0.75 eV": 49, "1 eV": 42, "1.25 eV": 31, "1.5 eV": 23, "2 eV": 17, "3 eV": 13, "5 eV": 6.4}, "plasmonic_quality_−ε1/ε2_at_633_nm": 0.28, "colour_CIELAB": {"L*": 79, "a*": 1, "b*": 2, "C*": 2}, "sunlight_absorbed_by_an_opaque_piece_percent": 38, "daylight_through_a_10_nm_film_percent": 26, "width_of_hyperbolic_range_eV": 0.0, "absorption_of_a_small_sphere_in_water_um2_per_um3": {"400 to 700 nm": 17, "700 to 1350 nm": 5.1}, "mean_interband_ε2_from_800_to_2500_nm": 42}, "ground_state": {"method": "r²SCAN", "program": "dft", "energy_above_hull_meV_per_atom": 10, "magnetic_order": "none"}, "notes_on_the_results": {"notes": ["The free electrons' plasma energy is 4.04 eV (4.2 along a, 4.2 along b and 3.8 along c). With the transitions between bands, the lowest plasmon lies at 11.66 eV, where the mean ε₁ rises through zero and ε₂, with the free electrons' part, is 1.0.", "The mean ε₂ of the transitions between bands is already over 1 at 0.3 eV, the lowest energy that is looked at, so no onset is given. A clear window, in which it stays under 1 just above the plasmon, is looked for only where the plasmon lies under 5 eV.", "At 633 nm, depending on the polarisation, it reflects 59% along a, 60% along b and 55% along c, a contrast of 5 points.", "The absorption of a small sphere of it in water has no strong, clear peak between 0.5 and 5 eV, but rises to 84 μm² per μm³ by 5 eV. The sphere's plasmon needs ε₁ near −3.5 and a small ε₂.", "From 2.10 eV to 2.42 eV, ε₁ is negative for one polarisation and positive for another. But to count as hyperbolic it has to be larger in size than ε₂ in both, and no such range is 0.05 eV wide. Within that stretch it comes nearest at 2.24 eV, where ε is −3.9 + 16i along a, −4.6 + 14i along b and 1.6 + 19i along c."]}, "run_times": {"this_property": ["r²SCAN single point with independent-particle optics (8 atoms, 420 k-points, 210-point k-mesh for the optics, 135 bands, k·p interpolation between the k-points): 98 s on 4 vCPUs (Intel Xeon)."]}}